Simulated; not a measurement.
{"formula": "Mo9O25", "space_group": "Pc", "property": "electric field gradients and quadrupole couplings", "method": {"name": "r²SCAN+U (U = 2.7 eV on Mo)", "program": "dft", "known_error": "In our tests on 74 crystals, none a known magnet or with a U, 83 quadrupole couplings lay typically 10% from the measured ones, but small ones can be far off, and in four salts with nearly degenerate d orbitals Fe's Mössbauer splittings were mostly 1.6 to 3 times too large."}, "notes": ["The gradients are for atoms at rest. Vzz is the tensor's principal value of largest size. A coupling is the size of eQVzz/h, for the isotope's tabulated quadrupole moment Q (Stone, IAEA, INDC(NDS)-0833, 2021). A site's number counts its element's sites in the structure's order.", "The gradients are those of the magnetic state, whose order, uneven filling of the orbitals or slight distortion can give a site a gradient or an asymmetry that the structure's symmetry forbids. Where it makes a site's atoms differ, the largest is given. An NQR line leaves out the hyperfine field of that order, which would split it.", "The remaining notes are on the crystal's structure and ground state.", "The gap in r²SCAN+U may be too narrow, but a U on Mo or W can also open a gap in a crystal that is really a metal.", "r²SCAN+U can choose the wrong magnetic order, or give one to a crystal that really has none.", "With a U, an order of the d orbitals can distort a crystal far more than it really does."], "caution": "The crystal's structure or ground state is in some doubt; see the notes after the results.", "structure": {"cell": {"a": 6.788, "b": 5.518, "c": 27.994, "beta": 96.11}, "sites": [["Mo", "2a", 0, 0.2398, 0], ["Mo", "2a", 0.0808, 0.2554, 0.6616], ["Mo", "2a", 0.1857, 0.2397, 0.3148], ["Mo", "2a", 0.3802, 0.2447, 0.1061], ["Mo", "2a", 0.4947, 0.2585, 0.7629], ["Mo", "2a", 0.5739, 0.2415, 0.4213], ["Mo", "2a", 0.6901, 0.255, 0.5522], ["Mo", "2a", 0.7805, 0.2425, 0.211], ["Mo", "2a", 0.8841, 0.2512, 0.8698], ["O", "2a", 0.0142, 0.0077, 0.3541], ["O", "2a", 0.0258, 0.4888, 0.8508], ["O", "2a", 0.043, 0.2496, 0.9385], ["O", "2a", 0.2288, 0.2436, 0.0364], ["O", "2a", 0.2364, 0.4889, 0.1235], ["O", "2a", 0.2401, 0.0041, 0.6232], ["O", "2a", 0.2837, 0.2531, 0.7086], ["O", "2a", 0.3224, 0.0135, 0.798], ["O", "2a", 0.3286, 0.4799, 0.2956], ["O", "2a", 0.3475, 0.2495, 0.3841], ["O", "2a", 0.5316, 0.2554, 0.483], ["O", "2a", 0.5495, 0.4978, 0.57], ["O", "2a", 0.5569, 0.0031, 0.5691], ["O", "2a", 0.5755, 0.2453, 0.1529], ["O", "2a", 0.6229, 0.003, 0.7394], ["O", "2a", 0.6273, 0.4991, 0.7398], ["O", "2a", 0.6857, 0.248, 0.8232], ["O", "2a", 0.6993, 0.0275, 0.9099], ["O", "2a", 0.7183, 0.4883, 0.4067], ["O", "2a", 0.8594, 0.4907, 0.0139], ["O", "2a", 0.8704, 0.0245, 0.5122], ["O", "2a", 0.8914, 0.2579, 0.5976], ["O", "2a", 0.9404, 0.0127, 0.6815], ["O", "2a", 0.9431, 0.4993, 0.6822], ["O", "2a", 0.9874, 0.2411, 0.2684]], "relaxed_in": "r²SCAN+U (U = 2.7 eV on Mo)", "starting_structure": "a calculated one from the Materials Project"}, "values": {"sites": {"Mo1": {"Vzz_1e21_V_per_m2": -2.3, "asymmetry": 0.57, "isotope": "95Mo", "quadrupole_coupling_size_MHz": 1.22, "highest_NQR_line_MHz": 0.347}, "Mo2": {"Vzz_1e21_V_per_m2": 5.06, "asymmetry": 0.5, "isotope": "95Mo", "quadrupole_coupling_size_MHz": 2.69, "highest_NQR_line_MHz": 0.772}, "Mo3": {"Vzz_1e21_V_per_m2": 6.76, "asymmetry": 0.41, "isotope": "95Mo", "quadrupole_coupling_size_MHz": 3.6, "highest_NQR_line_MHz": 1.05}, "Mo4": {"Vzz_1e21_V_per_m2": 6.27, "asymmetry": 0.44, "isotope": "95Mo", "quadrupole_coupling_size_MHz": 3.34, "highest_NQR_line_MHz": 0.967}, "Mo5": {"Vzz_1e21_V_per_m2": -7.48, "asymmetry": 0.41, "isotope": "95Mo", "quadrupole_coupling_size_MHz": 3.98, "highest_NQR_line_MHz": 1.16}, "Mo6": {"Vzz_1e21_V_per_m2": -3.02, "asymmetry": 0.68, "isotope": "95Mo", "quadrupole_coupling_size_MHz": 1.61, "highest_NQR_line_MHz": 0.448}, "Mo7": {"Vzz_1e21_V_per_m2": 6.5, "asymmetry": 0.28, "isotope": "95Mo", "quadrupole_coupling_size_MHz": 3.46, "highest_NQR_line_MHz": 1.02}, "Mo8": {"Vzz_1e21_V_per_m2": -5.74, "asymmetry": 0.75, "isotope": "95Mo", "quadrupole_coupling_size_MHz": 3.05, "highest_NQR_line_MHz": 0.841}, "Mo9": {"Vzz_1e21_V_per_m2": 6.09, "asymmetry": 0.25, "isotope": "95Mo", "quadrupole_coupling_size_MHz": 3.24, "highest_NQR_line_MHz": 0.959}, "O1": {"Vzz_1e21_V_per_m2": 3.39, "asymmetry": 0.4, "Vzz_axis": "at 17° to its shortest bond (to Mo)", "isotope": "17O", "quadrupole_coupling_size_MHz": 2.1, "highest_NQR_line_MHz": 0.612}, "O2": {"Vzz_1e21_V_per_m2": 2.76, "asymmetry": 0.49, "Vzz_axis": "at 16° to its shortest bond (to Mo)", "isotope": "17O", "quadrupole_coupling_size_MHz": 1.71, "highest_NQR_line_MHz": 0.491}, "O3": {"Vzz_1e21_V_per_m2": 4.38, "asymmetry": 0.31, "Vzz_axis": "at 22° to its shortest bond (to Mo)", "isotope": "17O", "quadrupole_coupling_size_MHz": 2.71, "highest_NQR_line_MHz": 0.798}, "O4": {"Vzz_1e21_V_per_m2": 4.47, "asymmetry": 0.12, "Vzz_axis": "towards a neighbouring Mo", "isotope": "17O", "quadrupole_coupling_size_MHz": 2.77, "highest_NQR_line_MHz": 0.829}, "O5": {"Vzz_1e21_V_per_m2": 3.17, "asymmetry": 0.42, "Vzz_axis": "at 14° to its shortest bond (to Mo)", "isotope": "17O", "quadrupole_coupling_size_MHz": 1.96, "highest_NQR_line_MHz": 0.57}, "O6": {"Vzz_1e21_V_per_m2": 3.06, "asymmetry": 0.46, "Vzz_axis": "at 16° to its shortest bond (to Mo)", "isotope": "17O", "quadrupole_coupling_size_MHz": 1.89, "highest_NQR_line_MHz": 0.547}, "O7": {"Vzz_1e21_V_per_m2": 3.79, "asymmetry": 0.37, "Vzz_axis": "towards a neighbouring Mo", "isotope": "17O", "quadrupole_coupling_size_MHz": 2.35, "highest_NQR_line_MHz": 0.687}, "O8": {"Vzz_1e21_V_per_m2": 2.85, "asymmetry": 0.5, "Vzz_axis": "at 15° to its shortest bond (to Mo)", "isotope": "17O", "quadrupole_coupling_size_MHz": 1.77, "highest_NQR_line_MHz": 0.507}, "O9": {"Vzz_1e21_V_per_m2": 2.64, "asymmetry": 0.54, "Vzz_axis": "at 20° to its shortest bond (to Mo)", "isotope": "17O", "quadrupole_coupling_size_MHz": 1.63, "highest_NQR_line_MHz": 0.466}, "O10": {"Vzz_1e21_V_per_m2": 4.41, "asymmetry": 0.08, "Vzz_axis": "towards a neighbouring Mo", "isotope": "17O", "quadrupole_coupling_size_MHz": 2.73, "highest_NQR_line_MHz": 0.817}, "O11": {"Vzz_1e21_V_per_m2": 4.55, "asymmetry": 0.25, "Vzz_axis": "at 23° to its shortest bond (to Mo)", "isotope": "17O", "quadrupole_coupling_size_MHz": 2.82, "highest_NQR_line_MHz": 0.835}, "O12": {"Vzz_1e21_V_per_m2": 3.15, "asymmetry": 0.52, "Vzz_axis": "at 16° to its shortest bond (to Mo)", "isotope": "17O", "quadrupole_coupling_size_MHz": 1.95, "highest_NQR_line_MHz": 0.558}, "O13": {"Vzz_1e21_V_per_m2": 3.17, "asymmetry": 0.52, "Vzz_axis": "at 17° to its shortest bond (to Mo)", "isotope": "17O", "quadrupole_coupling_size_MHz": 1.96, "highest_NQR_line_MHz": 0.561}, "O14": {"Vzz_1e21_V_per_m2": 3.09, "asymmetry": 0.3, "Vzz_axis": "at 19° to its shortest bond (to Mo)", "isotope": "17O", "quadrupole_coupling_size_MHz": 1.91, "highest_NQR_line_MHz": 0.564}, "O15": {"Vzz_1e21_V_per_m2": 3.51, "asymmetry": 0.44, "Vzz_axis": "towards a neighbouring Mo", "isotope": "17O", "quadrupole_coupling_size_MHz": 2.18, "highest_NQR_line_MHz": 0.63}, "O16": {"Vzz_1e21_V_per_m2": -2.53, "asymmetry": 0.26, "Vzz_axis": "at 79° to its shortest bond (to Mo)", "isotope": "17O", "quadrupole_coupling_size_MHz": 1.56, "highest_NQR_line_MHz": 0.463}, "O17": {"Vzz_1e21_V_per_m2": 3.96, "asymmetry": 0.39, "Vzz_axis": "at 16° to its shortest bond (to Mo)", "isotope": "17O", "quadrupole_coupling_size_MHz": 2.45, "highest_NQR_line_MHz": 0.715}, "O18": {"Vzz_1e21_V_per_m2": 4.12, "asymmetry": 0.2, "Vzz_axis": "towards a neighbouring Mo", "isotope": "17O", "quadrupole_coupling_size_MHz": 2.55, "highest_NQR_line_MHz": 0.76}, "O19": {"Vzz_1e21_V_per_m2": 4.12, "asymmetry": 0.13, "Vzz_axis": "towards a neighbouring Mo", "isotope": "17O", "quadrupole_coupling_size_MHz": 2.55, "highest_NQR_line_MHz": 0.763}, "O20": {"Vzz_1e21_V_per_m2": 4.01, "asymmetry": 0.1, "Vzz_axis": "towards a neighbouring Mo", "isotope": "17O", "quadrupole_coupling_size_MHz": 2.48, "highest_NQR_line_MHz": 0.744}, "O21": {"Vzz_1e21_V_per_m2": 4.15, "asymmetry": 0.18, "Vzz_axis": "towards a neighbouring Mo", "isotope": "17O", "quadrupole_coupling_size_MHz": 2.57, "highest_NQR_line_MHz": 0.766}, "O22": {"Vzz_1e21_V_per_m2": 4.07, "asymmetry": 0.24, "Vzz_axis": "at 15° to its shortest bond (to Mo)", "isotope": "17O", "quadrupole_coupling_size_MHz": 2.52, "highest_NQR_line_MHz": 0.747}, "O23": {"Vzz_1e21_V_per_m2": 2.55, "asymmetry": 0.62, "Vzz_axis": "at 18° to its shortest bond (to Mo)", "isotope": "17O", "quadrupole_coupling_size_MHz": 1.58, "highest_NQR_line_MHz": 0.444}, "O24": {"Vzz_1e21_V_per_m2": 2.48, "asymmetry": 0.6, "Vzz_axis": "at 18° to its shortest bond (to Mo)", "isotope": "17O", "quadrupole_coupling_size_MHz": 1.53, "highest_NQR_line_MHz": 0.433}, "O25": {"Vzz_1e21_V_per_m2": 3.2, "asymmetry": 0.46, "Vzz_axis": "at 18° to its shortest bond (to Mo)", "isotope": "17O", "quadrupole_coupling_size_MHz": 1.98, "highest_NQR_line_MHz": 0.573}}}, "ground_state": {"method": "r²SCAN+U", "program": "dft", "energy_above_hull_meV_per_atom": 5, "magnetic_order": "antiferromagnetic"}, "notes_on_the_results": {"notes": ["By Löwdin's projections, O10's p orbital along the axis of Vzz holds 1.52 electrons, and the two across it 1.66 each on average; O11's p orbital along the axis of Vzz holds 1.54 electrons, and the two across it 1.66 each on average; O4's p orbital along the axis of Vzz holds 1.52 electrons, and the two across it 1.66 each on average. These counts move charge from anions to cations, so they compare only between sites with like neighbours, and to about 0.03 electron. In our tests an imbalance of under 0.2 electron followed the gradient poorly.", "The remaining notes are on the crystal's structure and ground state.", "The crystal's relaxation began in space group P2/c with 68 atoms in the primitive cell, and didn't keep that symmetry.", "The electrons with a U may settle in several states, and this is the lowest that a search found in this cell."]}, "run_times": {"this_property": ["r²SCAN+U single point with electric field gradients (136 atoms, 24 k-points, spin-polarised): 7.4 min on 32 vCPUs (Intel Xeon).", "r²SCAN+U single point (136 atoms, 24 k-points, spin-polarised): 12 min on 32 vCPUs (Intel Xeon).", "Together these used 10 vCPU-hours."]}}